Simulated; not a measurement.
{"formula": "Na3Fe5O9", "space_group": "C2/c", "property": "refractive index and optical absorption", "method": {"name": "r²SCAN+U by independent particles, moved to HSE06's gap, without excitons, local fields, phonons or spin–orbit coupling", "program": "dft", "known_error": "We have no test on magnets, and in our tests on 54 other crystals with direct gaps over 1.2 eV, it missed the refractive index measured below the gap by 3% on average."}, "notes": ["In a magnet one shift for all transitions is crude, and those within an ion's own shell, which colour many such crystals, are missing. Its magnetic order, with its orbitals, has less symmetry than the given structure, and so adds to any difference between polarisations. Domains, or warmth, would average that part out.", "The onsets share the error of HSE06's gap. In our tests on 44 magnetic insulators of 3d metals, HSE06 missed the measured gap, mostly an edge of absorption, by 0.7 eV on average, and was usually too wide.", "Coordinates of k are in the reciprocal axes of the conventional cell.", "The remaining notes are on the crystal's structure and ground state.", "A non-collinear magnetic order, of which none was calculated, may be lower.", "In our tests on oxides, the gap in r²SCAN with a U missed measured ones by 0.5 eV on average, and was about as often too wide as too narrow.", "r²SCAN+U can choose the wrong magnetic order, or give one to a crystal that really has none."], "caution": "The crystal's structure or ground state is in some doubt; see the notes after the results.", "values": {"refractive_index_at_long_wavelengths": 1.95, "electronic_permittivity": 3.79, "refractive_index_at_589_nm": 2.02, "refractive_index_at_589_nm_by_polarisation": {"along b": 1.99, "at 43° from c": 2.02, "at 44° from a": 2.05}, "birefringence_at_long_wavelengths": 0.048, "birefringence_at_589_nm": 0.057, "abbe_number": 17, "onset_of_direct_absorption_at_1_per_μm_eV": 3.73, "onset_above_band_gap_eV": 0.08, "onset_of_direct_absorption_at_10_per_μm_eV": 4.23, "direct_absorption_at_589_nm_per_μm": 0, "efficiency_of_an_ideal_solar_cell_0.5_μm_thick_by_direct_absorption_percent": 0.5}, "structure": {"cell": {"a": 13.425, "b": 12.045, "c": 5.313, "beta": 89.34}, "sites": [["Na", "4e", 0, 0.0941, 0.25], ["Na", "8f", 0.2371, 0.4216, 0.7331], ["Fe", "4e", 0, 0.5654, 0.25], ["Fe", "8f", 0.1162, 0.1784, 0.7175], ["Fe", "8f", 0.1401, 0.3391, 0.2176], ["O", "4e", 0, 0.9061, 0.25], ["O", "8f", 0.0828, 0.4483, 0.4292], ["O", "8f", 0.094, 0.3163, 0.8848], ["O", "8f", 0.1354, 0.2016, 0.3737], ["O", "8f", 0.2298, 0.1078, 0.8307]], "relaxed_in": "r²SCAN+U (U = 2.5 eV on Fe)", "starting_structure": "a measured one from the Crystallography Open Database"}, "ground_state": {"method": "r²SCAN+U", "program": "dft", "energy_above_hull_meV_per_atom": 10, "magnetic_order": "antiferromagnetic"}, "notes_on_the_results": {"notes": ["Every transition is moved up by 1.02 eV, which makes the least direct gap 3.65 eV, as in HSE06. That is also its band gap.", "The transition across r²SCAN+U's least direct gap, at the zone-boundary point k = (1, 0, 0.5), is forbidden or nearly so: its Kane energy 2|p|²/m is under 0.01 eV. The first transition at that point whose mean Kane energy is 1 eV or more lies 3.05 eV higher.", "The polarisations' onsets lie close together: their spread, from where one reaches 1 per μm to where all do, is 0.03 eV.", "Up to 11 eV, the mean ε₂, smoothed by 0.1 eV, has a peak of 4.9 at 5.3 eV.", "The remaining notes are on the crystal's structure and ground state.", "In its magnetic order, a distortion shifts atoms by up to 0.04 Å, which is averaged out in the structure that is given."]}, "run_times": {"this_property": ["HSE06 single point (34 atoms, 16 k-points, spin-polarised): 96 s on 16 vCPUs (AMD EPYC).", "r²SCAN+U single point with independent-particle optics (34 atoms, 90 k-points, 45-point k-mesh for the optics, 306 bands, k·p interpolation between the k-points, spin-polarised): 3.4 min on 16 vCPUs (AMD EPYC).", "r²SCAN+U single point with independent-particle optics (34 atoms, 90 k-points, 1 k-point for the optics, 102 empty bands, spin-polarised): 4.0 min on 16 vCPUs (AMD EPYC).", "Together these used 2.4 vCPU-hours."]}}